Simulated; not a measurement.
{"formula": "Sr2FeO3", "space_group": "Immm", "property": "magnetocrystalline anisotropy and orbital moments", "method": {"name": "r²SCAN with spin–orbit coupling, by second variation with a local stand-in for r²SCAN's exchange–correlation kernel in the spins' response", "program": "dft", "known_error": "On insulators with first-row d³ or high-spin d⁵ ions in our tests, it missed the measured anisotropy by up to 0.35 meV per magnetic atom."}, "notes": ["Orbital moments are means over a site's atoms, within atomic spheres, in second variation, and positive where parallel to the atom's spin.", "The finest k-mesh has 480 points, with 106 empty bands and a smearing of 0.05 eV.", "The anisotropy is for 0 K, and includes the dipolar energy. We haven't tested the orbital moments against measurements.", "An element's sites are numbered as they come in the structure.", "The remaining notes are on the crystal's structure and ground state.", "In our tests on oxides, the gap in r²SCAN with a U missed measured ones by 0.5 eV on average, and was about as often too wide as too narrow.", "r²SCAN+U can choose the wrong magnetic order, or give one to a crystal that really has none."], "caution": "The crystal's structure or ground state is in some doubt; see the notes after the results.", "values": {"anisotropy_constant_MJ_per_m3": 0.013, "anisotropy_energy_meV_per_magnetic_atom": 0.0075, "hard_axis": "a", "direction_is_clear_of_the_known_error": false, "orbital_moments_μB": {"spins along c": {"Fe": 0.041}, "spins along b": {"Fe": 0.04}}}, "structure": {"cell": {"a": 3.533, "b": 3.942, "c": 12.936}, "sites": [["Sr", "4i", 0, 0, 0.3504], ["Fe", "2a", 0, 0, 0], ["O", "2d", 0.5, 0, 0.5], ["O", "4i", 0, 0, 0.1571]], "relaxed_in": "r²SCAN+U (U = 2.5 eV on Fe)", "starting_structure": "a calculated one from the Materials Project"}, "ground_state": {"method": "r²SCAN+U", "program": "dft", "energy_above_hull_meV_per_atom": 6, "magnetic_order": "antiferromagnetic"}, "notes_on_the_results": {"notes": ["In the calculated order, spins are opposed in all of the Fe–Fe pairs at 3.53 Å and in all at 3.94 Å. The real crystal's pattern can be another.", "Spin–orbit coupling is added to the collinear state by second variation. In r²SCAN the spin moments within atomic spheres are Fe ±3.31, O2 ±0.10 μB. This calculation leaves out the U, so its moments and gap differ from the ground state's. Without spin–orbit coupling, and on a rough k-mesh, the gap is about 1.3 eV.", "The easiest direction comes out as c. Spins along b cost 0.007 meV per magnetic atom more, and along a, the hardest, 1.217. The barrier between the first two is K = 0.013 MJ/m³, to within about 0.001 from the k-points and their smearing. K is less than semilocal functionals usually miss by in an insulator, so which direction is easier isn't settled. The order has less symmetry than the crystal, and this is for the domain whose spins are reversed by the shortest step along [1 −1 1] and kept by that along [111].", "In meV per magnetic atom, the energy along b less that along c is made of −0.0292 from spin–orbit coupling in second variation and +0.0366 from the dipolar fields of every atom's moment, an anion's too (without a sample's shape). Half the change in each element's spin–orbit energy is Sr +0.0066, Fe −0.0328, O −0.0034. That splits what two elements cause together equally between them, and would add up to the first part if second order were exact.", "The remaining notes are on the crystal's structure and ground state.", "The lowest calculated mixture of competing phases rests on the fitted energy of Fe, with which that metal's compounds are usually off by 0.1 eV for each of its atoms, and seldom by over 0.3. Alloys and other metal-rich compounds of Fe are left out in r²SCAN+U, and one of them might lower the mixture."]}, "run_times": {"this_property": ["r²SCAN single point with force-theorem magnetic anisotropy (12 atoms, 60 k-points, spin-polarised): 28 s on 4 vCPUs (AMD EPYC).", "r²SCAN single point with force-theorem magnetic anisotropy (12 atoms, 60 k-points, 480-point k-mesh for the non-self-consistent bands, spin-polarised): 30 s on 16 vCPUs (AMD EPYC).", "pymatgen, Ewald sums of magnetic dipoles: 1 s on 4 vCPUs (AMD EPYC).", "Together these used 9.9 vCPU-minutes."]}}